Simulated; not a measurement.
{"material": "amorphous Al₅₈Hf₂₇Si₁₅ oxynitride with 50% N", "nominal_atomic_percent": {"Al": 24.49, "Hf": 11.4, "N": 28.89, "O": 28.89, "Si": 6.33}, "how_its_cells_were_made": "The learned potential PET-MAD-S 1.6 cooled 6 melts of about 98 atoms (starting temperature 4100 to 4400 K) at 89 to 97 K/ps, with its pressure corrected to DFT's, to 45% of their starting temperature, and then to 300 K in a few ps. VASP, in r²SCAN+rVV10 without spin, then relaxed each glass's atoms and volume at 0 K. Springs kept the hot anions from pairing. So fast a quench leaves more disorder than a real glass has, and the composition may really crystallise or unmix.", "cell": "Number 4 of 6. One cell's values scatter about the glass's.", "atoms_in_the_cell": {"Al": 24, "Hf": 12, "N": 30, "O": 29, "Si": 7}, "structure": {"method": "A learned potential's quench, last relaxed in r²SCAN+rVV10 by our DFT code.", "cubic_cell_side_angstrom": 10.749, "positions_angstrom": {"Al": [[8.21, 7.66, 6.37], [2.23, 6.17, 10.19], [0.48, 1.9, 10.38], [5.11, 2.29, 5.59], [5.39, 9.99, 10.64], [0.3, 6.6, 7.78], [8.53, 6.45, 1.82], [6.81, 9.53, 4.67], [7.05, 6.67, 3.87], [2.96, 8.26, 1.05], [5.06, 4.86, 10.29], [0.54, 3.58, 2.59], [3.06, 3.47, 0.87], [9.28, 1.41, 8.34], [3.68, 10.55, 5.0], [1.3, 9.0, 5.93], [3.07, 0.49, 0.04], [9.38, 5.43, 4.36], [0.36, 10.12, 0.55], [10.69, 7.16, 0.29], [6.87, 3.05, 8.51], [7.93, 0.72, 10.59], [0.55, 9.65, 8.66], [5.64, 4.89, 5.91]], "Hf": [[2.63, 1.6, 7.37], [6.23, 0.66, 2.74], [9.92, 4.5, 9.96], [9.62, 8.86, 3.86], [2.82, 4.79, 6.23], [4.03, 7.59, 4.59], [7.83, 2.74, 5.33], [9.36, 0.88, 2.33], [4.27, 4.59, 3.22], [10.67, 3.34, 6.76], [1.29, 6.78, 3.09], [3.31, 8.87, 8.07]], "N": [[7.7, 1.58, 9.05], [4.81, 3.54, 1.5], [1.65, 6.85, 1.05], [1.17, 8.18, 7.62], [9.27, 6.75, 7.56], [4.85, 0.85, 0.81], [10.73, 10.4, 5.29], [4.13, 0.98, 6.3], [2.68, 8.42, 3.05], [7.12, 7.5, 2.24], [6.31, 1.99, 4.21], [2.25, 0.36, 3.91], [8.17, 9.48, 5.96], [7.31, 1.81, 1.32], [7.96, 10.35, 3.32], [4.13, 3.75, 5.08], [10.61, 2.06, 3.46], [0.57, 5.84, 9.48], [9.8, 0.79, 0.33], [8.68, 7.11, 4.66], [2.24, 10.0, 1.08], [3.18, 8.95, 5.82], [0.06, 10.02, 2.46], [8.97, 4.43, 5.9], [6.87, 6.2, 6.78], [6.38, 3.26, 6.69], [9.09, 1.6, 6.43], [4.26, 6.24, 6.43], [10.61, 2.72, 8.76], [1.28, 2.16, 5.89]], "O": [[1.14, 0.25, 9.81], [3.97, 10.3, 9.48], [2.28, 3.91, 2.38], [1.93, 10.47, 7.6], [9.2, 6.06, 0.26], [6.02, 5.26, 4.22], [10.06, 7.4, 2.21], [8.34, 5.12, 2.97], [3.27, 4.8, 10.46], [8.21, 4.38, 8.59], [7.08, 9.95, 10.66], [10.69, 8.75, 10.24], [0.56, 7.92, 4.67], [2.95, 3.54, 7.75], [5.18, 10.16, 4.07], [3.01, 7.69, 9.75], [6.06, 7.92, 4.77], [0.01, 3.47, 0.78], [5.92, 6.11, 0.32], [5.27, 5.42, 8.67], [2.77, 5.9, 4.25], [4.56, 6.57, 2.52], [0.19, 5.02, 3.6], [2.28, 2.12, 0.08], [5.79, 3.22, 9.96], [5.24, 8.18, 8.06], [4.81, 8.53, 0.87], [0.83, 5.18, 6.71], [9.85, 10.46, 7.95]], "Si": [[5.7, 7.2, 1.45], [1.84, 9.93, 2.75], [5.43, 6.64, 7.66], [8.32, 5.41, 7.27], [9.38, 10.63, 6.33], [5.76, 2.35, 0.69], [0.84, 1.1, 4.59]]}}, "density": {"method": "The volume that VASP's r²SCAN+rVV10 gave after the learned potential's quench.", "known_error": "It was 4% from the measured density (root mean square) in 45 oxide glasses and dense films.", "g_per_cm3": 5.17}, "thermal_conductivity": {"method": "Calculated by the harmonic theory of Allen and Feldman, in r²SCAN+rVV10 without spin, by our plane-wave PAW DFT code. That relaxed the cell's atoms again at its volume, to 0.003 eV/Å, and found its force constants by perturbation theory, at 500 eV and Γ. They were interpolated to 4×4×4 wavevectors, with the long-ranged forces of the Born charges. A mode's diffusivity sums its couplings to the others by the heat flux, and we gave that sum's delta function a Gaussian's standard deviation of 1.5 meV, which is four spacings of the lower half of the modes. The modes have Bose–Einstein statistics, and the structure is frozen at every temperature. Anharmonicity, the long free paths of sound waves, any electrons' heat and a film's interfaces are left out.", "known_error": "It usually reads low, and it failed its check on films. For about 55 bulk oxide glasses at room temperature, it gave a median 0.8 of the measured value, and 0.65 to 1.1 for eight in ten. About a quarter of those were measured as diffusivities, which we multiplied by our own heat capacities. For 19 oxide and nitride films the median was 0.8 too, but that range was 0.5 to 1.6, and it predicted the changes between one laboratory's films no better than assuming none. In–Zn and In–Ga–Zn oxides read 0.45 to 0.75, and no oxide of Hf or Zr could be checked. Other temperatures are nearly unchecked, and the cold values can be much lower still, as Si₃N₄'s was at 100 K.", "at_300_k_w_per_m_k": 0.822, "along_x_y_and_z_at_300_k_w_per_m_k": [0.844, 0.856, 0.765], "by_temperature_w_per_m_k": {"100 K": 0.321, "150 K": 0.491, "200 K": 0.631, "250 K": 0.739, "300 K": 0.822, "400 K": 0.931, "500 K": 0.996, "600 K": 1.04}}, "dielectric_response": {"method": "Perturbation theory in r²SCAN+rVV10 by our DFT code, on a shifted 2×2×2 mesh, with the ions' part from the harmonic modes at Γ. One soft mode can dominate that part in a cell.", "known_error": "These weren't themselves checked against measurements. In 356 oxide cells both constants were a median 2% above those of a method in VASP, whose static constant erred by about 25% against measured oxides. That one was 1.6 to 1.8 times too high for five of nine films with much La or Zr, and only 0.4 to 0.6 of the four highest measured constants, those of Nb₂O₅, SrTa₂O₆, LaLuO₃ and a bismuth borate.", "electronic_dielectric_constant": 4.07, "static_dielectric_constant": 13.1, "mean_born_charges_e": {"Al": 2.77, "Hf": 4.35, "N": -2.58, "O": -2.19, "Si": 3.2}}, "run_times": ["r²SCAN+rVV10 relaxation, perturbation theory with a field and Allen–Feldman sums in our DFT code (102 atoms): 545 s on 16 vCPUs (AMD EPYC)."]}